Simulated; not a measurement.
{"formula": "Sr2InAlSe5", "space_group": "Cmc2_1", "property": "relaxed structure and formation energy", "method": {"name": "r²SCAN+rVV10", "program": "dft"}, "notes": ["The hull is built from a list of measured and predicted phases of these elements, in the same method. Most of those were relaxed by a learned potential and then loosely by DFT, which in a few left the potential's cell as it was.", "A label such as Sr1 counts that element's sites, in the structure's order.", "Our list of phases has no other structure of this formula, so none was compared.", "The gap in r²SCAN+rVV10 is typically 20 to 30% too narrow, by our tests."], "values": {"formation_energy_eV_per_atom": -1.549, "energy_above_hull_meV_per_atom": 21, "cohesive_energy_eV_per_atom": 4.19, "band_gap_eV": 1.78, "gap_is_direct": true, "least_direct_gap_eV": 1.78, "density_g_per_cm3": 5.02, "volume_Å3_per_atom": 26.15, "magnetic_order": "none", "dimensions_of_bonding": 3, "is_polar": true, "nearest_neighbours_Å": {"Al–Se": 2.34, "In–Se": 2.61, "Sr–Se": 3.09}, "neighbours": {"Sr1 and Sr2": "8 Se at 3.09 to 3.74 Å [more Se from 4.35 Å]", "In": "6 Se (5 at 2.61 to 2.81 and 1 at 3.26 Å)", "Al": "4 Se (1 at 2.34, 1 at 2.42 and 2 at 2.43 Å) [AlSe₄ tetrahedron, angles 100 to 115°]", "Se1": "2 Al at 2.43 Å (111° apart), 1 In at 3.26 Å and 2 Sr at 3.41 and 3.52 Å", "Se2": "2 In at 2.72 Å (95° apart) and 3 Sr (2 at 3.16 and 1 at 3.20 Å)", "Se3": "1 Al at 2.42 Å, 2 In at 2.81 Å and 3 Sr (2 at 3.48 and 1 at 3.74 Å)", "Se4": "1 In at 2.61 Å and 4 Sr (2 at 3.09 and 2 at 3.13 Å)", "Se5": "1 Al at 2.34 Å and 4 Sr (2 at 3.09 and 2 at 3.13 Å)"}, "shortest_distances_of_other_pairs_Å": {"In–Al": 3.72, "Sr–Al": 3.96, "Sr–In": 3.97}, "lowest_mixture_of_other_formulas": [{"formula": "SrAl2Se4", "space_group": "Cccm", "share_of_atoms": 0.389, "formation_energy_eV_per_atom": -1.468, "structure_is_from": "the Materials Project"}, {"formula": "SrIn2Se4", "space_group": "Fddd", "share_of_atoms": 0.389, "formation_energy_eV_per_atom": -1.206, "structure_is_from": "the Materials Project"}, {"formula": "SrSe", "space_group": "Fm-3m", "share_of_atoms": 0.222, "formation_energy_eV_per_atom": -2.388, "structure_is_from": "the Materials Project"}], "energy_above_that_mixture_meV_per_atom": 21}, "structure": {"cell": {"a": 4.02, "b": 18.739, "c": 12.497}, "sites": [["Sr", "4a", 0, 0.1129, 0], ["Sr", "4a", 0, 0.121, 0.3714], ["In", "4a", 0, 0.2202, 0.6518], ["Al", "4a", 0, 0.437, 0.2374], ["Se", "4a", 0, 0.0467, 0.6304], ["Se", "4a", 0, 0.2837, 1.005], ["Se", "4a", 0, 0.3147, 0.3003], ["Se", "4a", 0, 0.3581, 0.6825], ["Se", "4a", 0, 0.4971, 0.4015]], "relaxed_in": "r²SCAN+rVV10", "before_relaxation": {"source": "a calculated one from the Alexandria database", "space_group": "Cmc2_1", "cell": {"a": 4.056, "b": 19.23, "c": 12.574}, "sites": [["Sr", "4a", 0, 0.1118, 0], ["Sr", "4a", 0, 0.1178, 0.3725], ["In", "4a", 0, 0.2231, 0.6488], ["Al", "4a", 0, 0.4361, 0.2318], ["Se", "4a", 0, 0.045, 0.625], ["Se", "4a", 0, 0.2815, 0.9998], ["Se", "4a", 0, 0.3161, 0.2945], ["Se", "4a", 0, 0.3586, 0.6825], ["Se", "4a", 0, 0.4952, 0.3972]]}}, "notes_on_the_results": {"notes": ["DFT reaches this structure both by itself and after a learned potential has taken the relaxation's first steps. No distortion of lower symmetry was looked for, except any that an order of spins or orbitals brings, so the crystal may be unstable against one.", "Through its 8 Se, Sr1 shares faces with 3 Sr, edges with 3 Sr, 3 In and 2 Al, and corners with 4 Sr, 3 In and 2 Al. Through its 8 Se, Sr2 shares faces with 3 Sr and 1 In, edges with 3 Sr and 2 In, and corners with 4 Sr, 2 In and 5 Al. Through its 6 Se, In shares a face with 1 Sr, edges with 5 Sr, 2 In and 2 Al, and corners with 5 Sr. Through its 4 Se, Al shares edges with 2 Sr and 2 In, and corners with 7 Sr and 2 Al (Al–Se–Al 111°).", "The formation energy is relative to fcc Sr (ferromagnetic in r²SCAN+rVV10, unlike the real metal; the moments lower that metal by about 8 meV per Sr atom), fcc In, fcc Al and trigonal Se.", "No moments survive from a start with parallel spins.", "The band gap is direct, at Γ."], "on_the_method": {"known_error": "On compounds with a large volume per atom in our tests, it missed measured formation enthalpies by 0.06 eV per atom and volumes by 1.7% on average. Its competing phases and elements may have used any of our builds. Put on one zero, their energies agreed within 0.13 meV per atom in nine of ten, but about one magnetic run in fifty ended in another state."}}, "run_times": {"relaxation_and_ground_state": ["The learned potential PET-MAD, first guess at the structure, which DFT may not use (18 atoms): 9 s on 4 vCPUs (AMD EPYC).", "r²SCAN+rVV10 single point, 2 runs (18 atoms, 20 k-points, spin-polarised): 30 to 33 s each on 4 vCPUs (AMD EPYC).", "r²SCAN+rVV10 single point (18 atoms, 80 k-points): 18 s on 16 vCPUs (AMD EPYC).", "r²SCAN+rVV10 relaxation, 2 runs (18 atoms, 20 k-points, 8 steps): 19 s each on 16 vCPUs (AMD EPYC).", "r²SCAN+rVV10 single point with band energies (18 atoms, 20 k-points, bands at 48 k-points): 19 s on 16 vCPUs (AMD EPYC).", "r²SCAN+rVV10 single point with band energies, 2 runs (18 atoms, 20 k-points, bands at 10 k-points): 27 to 31 s each on 4 vCPUs (AMD EPYC).", "Together these used 29 vCPU-minutes."]}}